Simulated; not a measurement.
{"formula": "AgAu2Sn2", "space_group": "Immm", "property": "relaxed structure and formation energy", "method": {"name": "r²SCAN", "program": "dft", "known_error": "On alloys and other crystals with few anions or none in our tests, it missed measured formation enthalpies by 0.05 eV per atom and volumes by 1.5% on average. Its competing phases and elements may have used any of our builds. Put on one zero, their energies agreed within 0.13 meV per atom in nine of ten, but about one magnetic run in fifty ended in another state."}, "notes": ["A learned potential took the relaxation's first steps, and DFT finished it. No distortion of lower symmetry was looked for, except any that an order of spins or orbitals brings, so the crystal may be unstable against one.", "The values with spin–orbit coupling rest on a further run, with no atom moved. All the others leave it out.", "The hull is built from a list of measured and predicted phases of these elements, in the same method. Most of those were relaxed by a learned potential and then loosely by DFT, which in a few left the potential's cell as it was.", "In our tests the cohesive energies of 22 transition metals missed by 0.4 eV per atom on average, and a compound carries its elements' errors in proportion.", "The states at the Fermi level are averaged over about 0.1 eV.", "The formation energy is relative to fcc Ag, fcc Au and grey Sn.", "Our list of phases has no other structure of this formula, so none was compared.", "r²SCAN puts grey tin, the reference for Sn, about 0.1 eV per atom too far below white tin, the metal (against the real difference in Mehl et al., arXiv:2010.07168). So a metal's formation energy can be about 0.1 eV too high for each Sn atom, as our fit to measured intermetallics also finds, with a wide scatter. That changes its energy above the hull only where elemental Sn is a competing phase."], "structure": {"cell": {"a": 4.097, "b": 3.989, "c": 13.811}, "sites": [["Ag", "2a", 0, 0, 0], ["Au", "4j", 0.5, 0, 0.3574], ["Sn", "4j", 0.5, 0, 0.1568]], "relaxed_in": "r²SCAN", "before_relaxation": {"source": "a calculated one from the Alexandria database", "space_group": "Immm", "cell": {"a": 3.886, "b": 4.291, "c": 13.805}, "sites": [["Ag", "2a", 0, 0, 0], ["Au", "4j", 0.5, 0, 0.3659], ["Sn", "4j", 0.5, 0, 0.1632]]}}, "values": {"formation_energy_eV_per_atom": -0.028, "energy_above_hull_meV_per_atom": 78, "cohesive_energy_eV_per_atom": 3.28, "band_gap_eV": 0.0, "states_at_fermi_level_per_eV_per_atom": 0.38, "unenhanced_sommerfeld_coefficient_mJ_per_K2_per_mol_of_atoms": 0.88, "density_g_per_cm3": 10.88, "volume_Å3_per_atom": 22.57, "magnetic_order": "none", "formation_energy_with_spin_orbit_eV_per_atom": -0.029, "band_gap_with_spin_orbit_eV": 0.0, "states_at_fermi_level_with_spin_orbit_per_eV_per_atom": 0.38, "dimensions_of_bonding": 3, "is_polar": false, "nearest_neighbours_Å": {"Au–Sn": 2.77, "Ag–Au": 2.8}, "neighbours": {"Ag": "4 Au at 2.80 Å and 4 Sn at 2.98 Å", "Au": "5 Sn (1 at 2.77 and 4 at 2.87 Å) and 2 Ag at 2.80 Å", "Sn": "5 Au (1 at 2.77 and 4 at 2.87 Å) and 2 Ag at 2.98 Å"}, "shortest_distances_of_other_pairs_Å": {"Sn–Sn": 3.85, "Au–Au": 3.94, "Ag–Ag": 3.99}, "lowest_mixture_of_other_formulas": [{"formula": "AuSn", "space_group": "P6_3/mmc", "share_of_atoms": 0.4, "formation_energy_eV_per_atom": -0.13, "structure_is_from": "the Materials Project"}, {"formula": "Au2Sn3", "space_group": "Pnma", "share_of_atoms": 0.333, "formation_energy_eV_per_atom": -0.115, "structure_is_from": "our own calculations"}, {"formula": "Ag3Au", "space_group": "Pm-3m", "share_of_atoms": 0.267, "formation_energy_eV_per_atom": -0.059, "structure_is_from": "the Materials Project"}], "energy_above_that_mixture_meV_per_atom": 78}, "notes_on_the_results": {"notes": ["No lower state came from starting with parallel spins."]}, "run_times": {"relaxation_and_ground_state": ["The learned potential PET-MAD, first guess at the structure, which DFT may not use (5 atoms): 12 s on 4 vCPUs (Intel Xeon).", "r²SCAN single point, 5 runs (5 atoms): from 5 s (72 k-points, spin-polarised) to 10 s (288 k-points, spin-polarised, light settings) on 4 vCPUs, summing to 37 s.", "r²SCAN relaxation (5 atoms, 336 k-points, 6 steps): 10 s on 4 vCPUs (AMD EPYC).", "r²SCAN relaxation (5 atoms, 768 k-points, 5 steps): 9 s on 16 vCPUs (Intel Xeon).", "r²SCAN single point with band energies (5 atoms, 392 k-points, bands at 327 k-points): 16 s on 4 vCPUs (AMD EPYC).", "r²SCAN single point with density of states (5 atoms, 243 k-points, 1,944-point k-mesh for the density of states): 9 s on 4 vCPUs (AMD EPYC).", "r²SCAN+SOC single point with density of states (5 atoms, 243 k-points, 1,944-point k-mesh for the density of states): 27 s on 16 vCPUs (AMD EPYC).", "Together these used 15 vCPU-minutes."]}}